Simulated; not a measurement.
{"formula": "CH5NTeZn", "space_group": "Pbca", "property": "electric field gradients and quadrupole couplings", "method": {"name": "r²SCAN+rVV10", "program": "dft", "known_error": "In our tests on 74 crystals, 83 quadrupole couplings of various elements lay typically 10% from the measured ones, and within 25% four times in five, though small ones can be far off."}, "notes": ["The gradients are for atoms at rest. Vzz is the tensor's principal value of largest size. A coupling is the size of eQVzz/h, for the isotope's tabulated quadrupole moment Q (Stone, IAEA, INDC(NDS)-0833, 2021). A site's number counts its element's sites in the structure's order.", "Spin–orbit coupling is left out, which can move the gradients at and beside Te. In our tests it moved some heavy elements' by next to nothing, and Bi's in Bi₂Se₃ by over half.", "Our tests had no ²H, and no ¹⁴N in a molecule. Where water or a CH₃, NH₃ or NH₄ group turns, a measured coupling is an average, and can be far smaller.", "The remaining notes are on the crystal's structure and ground state.", "The gap in r²SCAN+rVV10 is typically 20 to 30% too narrow, by our tests.", "With spin–orbit coupling a gap in r²SCAN+rVV10 is usually too narrow, so it needn't be nearer the real one than the gap without."], "caution": "The crystal's structure or ground state is in some doubt; see the notes after the results.", "structure": {"cell": {"a": 6.923, "b": 17.571, "c": 7.19}, "sites": [["N", "8c", 0.1223, 0.1164, 0.0742], ["H", "8c", -0.0188, 0.1148, 0.0323], ["H", "8c", 0.1433, 0.5428, 0.1186], ["H", "8c", 0.1284, -0.0005, 0.1594], ["H", "8c", 0.1199, 0.1365, 0.2079], ["H", "8c", 0.2084, 0.0184, 0.9294], ["Zn", "8c", 0.2478, 0.7006, 0.9123], ["C", "8c", 0.2071, 0.0398, 0.0715], ["Te", "8c", 0.1257, 0.174, 0.5717]], "relaxed_in": "r²SCAN+rVV10", "starting_structure": "a measured one from the Crystallography Open Database"}, "values": {"sites": {"N": {"Vzz_1e21_V_per_m2": -6.22, "asymmetry": 0.39, "Vzz_axis": "at 67° to the line to its nearest atom, an H", "isotope": "14N", "quadrupole_coupling_size_MHz": 3.07, "highest_NQR_line_MHz": 2.61}, "H1": {"Vzz_1e21_V_per_m2": 3.29, "asymmetry": 0.1, "isotope": "2H", "quadrupole_coupling_size_MHz": 0.228, "highest_NQR_line_MHz": 0.176}, "H2": {"Vzz_1e21_V_per_m2": 2.77, "asymmetry": 0.06, "isotope": "2H", "quadrupole_coupling_size_MHz": 0.191, "highest_NQR_line_MHz": 0.146}, "H3": {"Vzz_1e21_V_per_m2": 2.72, "asymmetry": 0.04, "isotope": "2H", "quadrupole_coupling_size_MHz": 0.188, "highest_NQR_line_MHz": 0.143}, "H4": {"Vzz_1e21_V_per_m2": 3.24, "asymmetry": 0.1, "isotope": "2H", "quadrupole_coupling_size_MHz": 0.224, "highest_NQR_line_MHz": 0.174}, "H5": {"Vzz_1e21_V_per_m2": 2.8, "asymmetry": 0.05, "isotope": "2H", "quadrupole_coupling_size_MHz": 0.194, "highest_NQR_line_MHz": 0.148}, "Zn": {"Vzz_1e21_V_per_m2": 0.94, "asymmetry": 0.54, "isotope": "67Zn", "quadrupole_coupling_size_MHz": 2.76, "highest_NQR_line_MHz": 0.788}, "C": {"Vzz_1e21_V_per_m2": 2.76, "asymmetry": 0.08}, "Te": {"Vzz_1e21_V_per_m2": -13.1, "asymmetry": 0.18}}}, "ground_state": {"method": "r²SCAN+rVV10", "program": "dft", "energy_above_hull_meV_per_atom": 36, "magnetic_order": "none"}, "notes_on_the_results": {"notes": ["By Löwdin's projections, N's p orbital along the axis of Vzz holds 1.71 electrons, and the two across it 1.28 each on average. These counts move charge from anions to cations, so they compare only between sites with like neighbours, and to about 0.03 electron. In our tests such counts followed large changes of a gradient, but not always those of about 10%.", "The remaining notes are on the crystal's structure and ground state.", "The crystal's relaxation moved far from the starting structure.", "Its volume ends 7% smaller and its cell's b ends 7% shorter than in the measured structure from which it began. The calculation leaves out thermal and zero-point expansion.", "The ground state's band edges weren't searched for again with spin–orbit coupling, so its gap with that may be too wide."]}, "run_times": {"this_property": ["r²SCAN+rVV10 single point with electric field gradients (72 atoms, 60 k-points): 36 s on 16 vCPUs (AMD EPYC).", "r²SCAN+rVV10 single point (72 atoms, 60 k-points): 54 s on 16 vCPUs (AMD EPYC).", "Together these used 24 vCPU-minutes."]}}